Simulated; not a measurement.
{"formula": "ZrPt5Sb", "space_group": "P4/mmm", "property": "electric field gradients and quadrupole couplings", "method": {"name": "r²SCAN", "program": "dft", "known_error": "These runs use's own PAW data, which differ from the ground state's."}, "notes": ["The gradients are for atoms at rest. Vzz is the tensor's principal value of largest size. A coupling is the size of eQVzz/h, for the isotope's tabulated quadrupole moment Q (Stone, IAEA, INDC(NDS)-0833, 2021). A site's number counts its element's sites in the structure's order.", "Spin–orbit coupling is left out, which can move the gradients at and beside Pt and Sb. In our tests it moved some heavy elements' by next to nothing, and Bi's in Bi₂Se₃ by over half."], "caution": "Some of these results are doubtful; see the notes after them.", "structure": {"cell": {"a": 4.02, "c": 7.676}, "sites": [["Zr", "1a", 0, 0, 0], ["Pt", "1c", 0.5, 0.5, 0], ["Pt", "4i", 0, 0.5, 0.2603], ["Sb", "1d", 0.5, 0.5, 0.5]], "relaxed_in": "r²SCAN", "starting_structure": "a guess, made by putting other elements into another crystal's structure, and relaxing or resizing it with learned potentials"}, "values": {"sites": {"Zr": {"Vzz_1e21_V_per_m2": -2.03, "asymmetry": 0.0, "isotope": "91Zr", "quadrupole_coupling_size_MHz": 8.65, "highest_NQR_line_MHz": 2.6}, "Pt1": {"Vzz_1e21_V_per_m2": -12.9, "asymmetry": 0.0, "Vzz_axis": "along c"}, "Pt2": {"Vzz_1e21_V_per_m2": 11.0, "asymmetry": 0.29, "Vzz_axis": "along c"}, "Sb": {"Vzz_1e21_V_per_m2": -1.24, "asymmetry": 0.0, "isotope": "121Sb", "quadrupole_coupling_size_MHz": 16.2, "highest_NQR_line_MHz": 4.87}}}, "ground_state": {"method": "r²SCAN", "program": "dft", "energy_above_hull_meV_per_atom": 12, "magnetic_order": "none"}, "notes_on_the_results": {"notes": ["By Löwdin's projections in the DFT code, Pt1's d orbitals hold 8.99 electrons, and dxy + dx²−y² − (dxz + dyz)/2 − dz² is −0.03, with z along the axis of Vzz; Pt2's d orbitals hold 9.03 electrons, and dxy + dx²−y² − (dxz + dyz)/2 − dz² is +0.01, with z along the axis of Vzz. These counts move charge from anions to cations, so they compare only between sites with like neighbours, and to about 0.03 electron. A positive imbalance makes Vzz more positive, but uneven p orbitals, which aren't counted, often outweigh it.", "The gradient at Pt1 and Pt2 is what is left of large parts that cancel.", "At Zr and Sb, a coarser mesh of k-points may change the gradient by up to a quarter, or by 0.04 × 10²¹ V/m² where it is small.", "We haven't compared a gradient at Pt1 and Pt2 with measurement, so the known error doesn't cover it."]}, "run_times": {"this_property": ["r²SCAN single point with electric field gradients (7 atoms, 3,150 k-points): 1.7 min on 4 vCPUs (Intel Xeon).", "r²SCAN single point with electric field gradients on a coarser k-mesh as a check (7 atoms, 1,452 k-points): 32 s on 4 vCPUs (Intel Xeon).", "r²SCAN single point (7 atoms, 720 k-points): 18 s on 4 vCPUs (AMD EPYC).", "Together these used 10 vCPU-minutes."]}}